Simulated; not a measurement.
{"formula": "Ta4GeC2Sb", "space_group": "P-6m2", "property": "orbital make-up of the electronic states", "method": {"name": "r²SCAN, with Löwdin's projections of the states", "program": "our DFT code", "known_error": "In our tests on 61 crystals, our DFT code and VASP agreed within 0.05 eV on a centre and 1 point on a share nine times in ten, but another choice of orbitals often changes a share by 10 to 60% of itself, and typically moves a centre by 0.1 eV, or by 0.3 for an early metal's d and 0.7 for a metal's p."}, "notes": ["Our DFT code projects the states on free atoms' orbitals, made orthogonal by Löwdin's method, and our own script averages over energy, so counts and shares are approximate.", "A shell's centre is the mean energy of the middle 80% of its filled states, over all its element's atoms, and its marks are the means around their 10% and 90% points. Its count includes its share of the bonds, so a formally empty shell has one too.", "Energies are from the Fermi level, and states are counted down to −17 eV. A shell may have gaps between its marks, so its centre is a mean and needn't be a level. Weight in a distant band can pull a mark far out, and the centre too.", "Densities of states are of both spins, and are converged to about 5%, except beside narrow peaks and in dips. Those at the Fermi level are averaged over about 0.1 eV, so beside a steep edge they take in its tail.", "The rest of the states lies in shells that aren't named, such as most elements' outer s, or in no orbital, as between the atoms. Most metals' empty p shells aren't projected on, so their neighbours' counts and shares take in part of that weight.", "These states are calculated without spin–orbit coupling, which would split Sb 5p and Ta 5d."], "values": {"filled_shells": {"Ta 5d": {"electrons_per_atom": 4.0, "centre_eV": -3.79, "lower_mark_eV": null, "upper_mark_eV": -0.9}, "Ge 4s": {"electrons_per_atom": 1.4, "centre_eV": -9.24, "lower_mark_eV": -10.8, "upper_mark_eV": -5.5}, "Ge 4p": {"electrons_per_atom": 2.9, "centre_eV": -3.36, "lower_mark_eV": -6.9, "upper_mark_eV": -0.9}, "C 2p": {"electrons_per_atom": 3.3, "centre_eV": -5.23, "lower_mark_eV": -7.0, "upper_mark_eV": -3.3}, "Sb 5s": {"electrons_per_atom": 1.5, "centre_eV": -10.66, "lower_mark_eV": -12.8, "upper_mark_eV": -5.7}, "Sb 5p": {"electrons_per_atom": 3.5, "centre_eV": -4.39, "lower_mark_eV": -8.1, "upper_mark_eV": -1.2}}, "states_at_the_fermi_level_per_eV_per_atom": 0.42, "mean_states_per_eV_per_atom_in_ranges_from_the_fermi_level": {"−1.5 to 0 eV": 0.4, "−0.3 to 0 eV": 0.35, "0 to 0.3 eV": 0.49, "0 to 1.5 eV": 0.43}, "shares_at_the_fermi_level_percent": {"Ta 5d": 70, "Ge 4p": 10, "Sb 5p": 8, "C 2p": 6, "Ge 4s": 1, "Sb 5s": 1, "the rest": 4}, "states_at_the_fermi_level_per_eV_per_atom_of_its_element": {"Ta 5d": 0.59, "Ge 4s": 0.025, "Ge 4p": 0.33, "C 2p": 0.11, "Sb 5s": 0.023, "Sb 5p": 0.28}}, "structure": {"cell": {"a": 3.32, "c": 12.532}, "sites": [["Ta", "2g", 0, 0, 0.3284], ["Ta", "2h", "1/3", "2/3", 0.1512], ["Ge", "1a", 0, 0, 0], ["C", "2i", "2/3", "1/3", 0.2416], ["Sb", "1d", "1/3", "2/3", 0.5]], "relaxed_in": "r²SCAN", "starting_structure": "a calculated one from the Open Quantum Materials Database"}, "ground_state": {"method": "r²SCAN", "program": "our DFT code", "energy_above_hull_meV_per_atom": 104, "magnetic_order": "none"}, "notes_on_the_results": {"notes": ["Part of Ta 5d lies far down, among the s bands, which pull its lower mark down to −9.1 eV, so that isn't given as a value.", "Within 1.5 eV of the Fermi level the density of states, per eV and atom and averaged over about 0.1 eV, is highest (0.67) at −1.10 eV. It stays above half of that from −1.63 to −0.78 eV, which reaches beyond those 1.5 eV. Within 1.5 eV of the Fermi level it is lowest (0.25) at −0.45 eV."]}, "run_times": {"this_property": ["Our DFT code, r²SCAN single point with density of states (8 atoms, 432 k-points, 3,174-point k-mesh for the density of states): 91 s on 4 vCPUs (Intel Xeon)."]}}